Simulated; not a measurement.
{"formula": "Mg3Rh3CuZn2", "space_group": "P-62m", "property": "orbital make-up of the electronic states", "method": {"name": "r²SCAN, with Löwdin's projections of the states", "program": "our DFT code", "known_error": "In our tests on 61 crystals, our DFT code and VASP agreed within 0.05 eV on a centre and 1 point on a share nine times in ten, but another choice of orbitals often changes a share by 10 to 60% of itself, and typically moves a centre by 0.1 eV, or by 0.3 for an early metal's d and 0.7 for a metal's p."}, "notes": ["Our DFT code projects the states on free atoms' orbitals, made orthogonal by Löwdin's method, and our own script averages over energy, so counts and shares are approximate.", "A shell's centre is the mean energy of the middle 80% of its filled states, over all its element's atoms, and its marks are the means around their 10% and 90% points. Its count includes its share of the bonds, so a formally empty shell has one too.", "In our tests against measurement (in arXiv:1505.05245 and arXiv:2007.11150), r²SCAN put the d states of Zn and Cd 1.6 to 3.2 eV too high.", "Energies are from the Fermi level, and states are counted down to −12 eV, or −17 for Zn 3d. A shell may have gaps between its marks, so its centre is a mean and needn't be a level. Weight in a distant band can pull a mark far out, and the centre too.", "Densities of states are of both spins, and are converged to about 5%, except beside narrow peaks and in dips. Those at the Fermi level are averaged over about 0.1 eV, so beside a steep edge they take in its tail."], "caution": "Some of these results are doubtful; see the notes after them.", "structure": {"cell": {"a": 7.12, "c": 2.953}, "sites": [["Mg", "3f", 0.2853, 0, 0], ["Rh", "3g", 0.6258, 0, 0.5], ["Cu", "1b", 0, 0, 0.5], ["Zn", "2c", "1/3", "2/3", 0]], "relaxed_in": "r²SCAN", "starting_structure": "a calculated one from the Alexandria database"}, "values": {"filled_shells": {"Rh 4d": {"electrons_per_atom": 8.8, "centre_eV": -1.93, "lower_mark_eV": -3.8, "upper_mark_eV": -0.7}, "Cu 3d": {"electrons_per_atom": 9.9, "centre_eV": -3.1, "lower_mark_eV": -3.8, "upper_mark_eV": -1.7}, "Zn 3d": {"electrons_per_atom": 10.0, "centre_eV": -7.11, "lower_mark_eV": -7.3, "upper_mark_eV": -6.8}}, "states_at_the_fermi_level_per_eV_per_atom": 0.31, "mean_states_per_eV_per_atom_in_ranges_from_the_fermi_level": {"−1.5 to 0 eV": 1.03, "−0.3 to 0 eV": 0.34, "0 to 0.3 eV": 0.31, "0 to 1.5 eV": 0.28}, "shares_at_the_fermi_level_percent": {"Rh 4d": 43, "Cu 3d": 2, "Zn 3d": 1, "the rest": 54}, "states_at_the_fermi_level_per_eV_per_atom_of_its_element": {"Rh 4d": 0.41, "Cu 3d": 0.066, "Zn 3d": 0.007}}, "ground_state": {"method": "r²SCAN", "program": "our DFT code", "energy_above_hull_meV_per_atom": 78, "magnetic_order": "none"}, "notes_on_the_results": {"notes": ["Within 1.5 eV of the Fermi level the density of states, per eV and atom and averaged over about 0.1 eV, is highest (1.67) at −1.45 eV. Within 1.5 eV of the Fermi level it is lowest (0.23) at +1.35 eV.", "The rest of the states lies in shells that aren't named, such as most elements' outer s, or in no orbital, as between the atoms. At the Fermi level it is so large that the named shells are a poor description. Most metals' empty p shells aren't projected on, so their neighbours' counts and shares take in part of that weight."]}, "run_times": {"this_property": ["Our DFT code, r²SCAN single point with density of states (9 atoms, 432 k-points, 2,662-point k-mesh for the density of states): 21 s on 16 vCPUs (AMD EPYC)."]}}